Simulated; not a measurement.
{"formula": "C14H20CuN4O12Zn", "space_group": "P-1", "property": "electric field gradients and quadrupole couplings", "method": {"name": "r²SCAN+rVV10", "program": "dft", "known_error": "In our tests on 74 crystals, none a known magnet or with a U, 83 quadrupole couplings lay typically 10% from the measured ones, but small ones can be far off, and in four salts with nearly degenerate d orbitals Fe's Mössbauer splittings were mostly 1.6 to 3 times too large."}, "notes": ["The gradients are for atoms at rest. Vzz is the tensor's principal value of largest size. A coupling is the size of eQVzz/h, for the isotope's tabulated quadrupole moment Q (Stone, IAEA, INDC(NDS)-0833, 2021). A site's number counts its element's sites in the structure's order.", "The gradients are those of the magnetic state, whose order, uneven filling of the orbitals or slight distortion can give a site a gradient or an asymmetry that the structure's symmetry forbids. Where it makes a site's atoms differ, the largest is given. An NQR line leaves out the hyperfine field of that order, which would split it.", "Our tests had no ²H, and no ¹⁴N in a molecule. Where water or a CH₃, NH₃ or NH₄ group turns, a measured coupling is an average, and can be far smaller.", "The remaining notes are on the crystal's structure and ground state.", "r²SCAN binds monovalent Cu in oxides too weakly against divalent Cu and the metal, by about 0.1 eV for each Cu atom in our test against measurement. So it makes Cu₂O unstable against CuO and Cu, though the real one is stable.", "Without a U, the gap in r²SCAN+rVV10 of a compound with moments on an open d shell can be several times too narrow.", "r²SCAN+rVV10 can choose the wrong magnetic order, or give one to a crystal that really has none."], "caution": "The crystal's structure or ground state is in some doubt; see the notes after the results.", "values": {"sites": {"N1": {"Vzz_1e21_V_per_m2": -5.78, "asymmetry": 0.44, "isotope": "14N", "quadrupole_coupling_size_MHz": 2.86, "highest_NQR_line_MHz": 2.45}, "N2": {"Vzz_1e21_V_per_m2": -5.8, "asymmetry": 0.42, "isotope": "14N", "quadrupole_coupling_size_MHz": 2.87, "highest_NQR_line_MHz": 2.45}, "H1": {"Vzz_1e21_V_per_m2": 3.26, "asymmetry": 0.09, "isotope": "2H", "quadrupole_coupling_size_MHz": 0.225, "highest_NQR_line_MHz": 0.174}, "H2": {"Vzz_1e21_V_per_m2": 3.39, "asymmetry": 0.1, "isotope": "2H", "quadrupole_coupling_size_MHz": 0.234, "highest_NQR_line_MHz": 0.181}, "H3": {"Vzz_1e21_V_per_m2": 2.6, "asymmetry": 0.07, "isotope": "2H", "quadrupole_coupling_size_MHz": 0.18, "highest_NQR_line_MHz": 0.138}, "H4": {"Vzz_1e21_V_per_m2": 2.63, "asymmetry": 0.05, "isotope": "2H", "quadrupole_coupling_size_MHz": 0.182, "highest_NQR_line_MHz": 0.139}, "H5": {"Vzz_1e21_V_per_m2": 3.08, "asymmetry": 0.14, "isotope": "2H", "quadrupole_coupling_size_MHz": 0.213, "highest_NQR_line_MHz": 0.167}, "H6": {"Vzz_1e21_V_per_m2": 3.27, "asymmetry": 0.13, "isotope": "2H", "quadrupole_coupling_size_MHz": 0.226, "highest_NQR_line_MHz": 0.177}, "H7": {"Vzz_1e21_V_per_m2": 3.45, "asymmetry": 0.11, "isotope": "2H", "quadrupole_coupling_size_MHz": 0.238, "highest_NQR_line_MHz": 0.185}, "H8": {"Vzz_1e21_V_per_m2": 3.28, "asymmetry": 0.11, "isotope": "2H", "quadrupole_coupling_size_MHz": 0.226, "highest_NQR_line_MHz": 0.176}, "H9": {"Vzz_1e21_V_per_m2": 2.75, "asymmetry": 0.06, "isotope": "2H", "quadrupole_coupling_size_MHz": 0.19, "highest_NQR_line_MHz": 0.145}, "H10": {"Vzz_1e21_V_per_m2": 2.72, "asymmetry": 0.05, "isotope": "2H", "quadrupole_coupling_size_MHz": 0.188, "highest_NQR_line_MHz": 0.143}, "Cu": {"Vzz_1e21_V_per_m2": -5.57, "asymmetry": 0.28, "Vzz_axis": "at 89° to its shortest bond (to N)", "isotope": "63Cu", "quadrupole_coupling_size_MHz": 29.6, "highest_NQR_line_MHz": 15.0}, "Zn": {"Vzz_1e21_V_per_m2": 3.52, "asymmetry": 0.64, "isotope": "67Zn", "quadrupole_coupling_size_MHz": 10.4, "highest_NQR_line_MHz": 2.91}, "C1": {"Vzz_1e21_V_per_m2": 3.78, "asymmetry": 0.58}, "C2": {"Vzz_1e21_V_per_m2": 3.54, "asymmetry": 0.34}, "C3": {"Vzz_1e21_V_per_m2": 2.99, "asymmetry": 0.31}, "C4": {"Vzz_1e21_V_per_m2": 3.77, "asymmetry": 0.59}, "C5": {"Vzz_1e21_V_per_m2": 3.96, "asymmetry": 0.53}, "C6": {"Vzz_1e21_V_per_m2": 2.9, "asymmetry": 0.24}, "C7": {"Vzz_1e21_V_per_m2": 3.6, "asymmetry": 0.4}, "O1": {"Vzz_1e21_V_per_m2": -12.4, "asymmetry": 0.38, "isotope": "17O", "quadrupole_coupling_size_MHz": 7.66, "highest_NQR_line_MHz": 2.24}, "O2": {"Vzz_1e21_V_per_m2": -16.2, "asymmetry": 0.09, "isotope": "17O", "quadrupole_coupling_size_MHz": 10.0, "highest_NQR_line_MHz": 3.0}, "O3": {"Vzz_1e21_V_per_m2": -12.1, "asymmetry": 0.75, "isotope": "17O", "quadrupole_coupling_size_MHz": 7.5, "highest_NQR_line_MHz": 2.07}, "O4": {"Vzz_1e21_V_per_m2": -12.0, "asymmetry": 0.42, "isotope": "17O", "quadrupole_coupling_size_MHz": 7.42, "highest_NQR_line_MHz": 2.16}, "O5": {"Vzz_1e21_V_per_m2": -14.1, "asymmetry": 0.28, "isotope": "17O", "quadrupole_coupling_size_MHz": 8.75, "highest_NQR_line_MHz": 2.58}, "O6": {"Vzz_1e21_V_per_m2": -15.5, "asymmetry": 0.12, "isotope": "17O", "quadrupole_coupling_size_MHz": 9.61, "highest_NQR_line_MHz": 2.87}}}, "structure": {"cell": {"a": 7.045, "b": 8.315, "c": 9.229, "alpha": 102.93, "beta": 105.85, "gamma": 108.4}, "sites": [["N", "2i", -0.005, 0.7505, 0.9555], ["N", "2i", 0.3148, 0.1204, 0.0401], ["H", "2i", -0.0056, 0.7068, 0.8427], ["H", "2i", 0.1284, 0.7522, 0.0353], ["H", "2i", 0.179, 0.3493, 0.9107], ["H", "2i", 0.2464, 0.5116, 0.099], ["H", "2i", 0.2698, 0.3685, 0.4343], ["H", "2i", 0.3233, 0.5516, 0.4033], ["H", "2i", 0.3333, 0.0908, 0.933], ["H", "2i", 0.4067, 0.0742, 0.1118], ["H", "2i", 0.4235, 0.3481, 0.2401], ["H", "2i", 0.5342, 0.3913, 0.0966], ["Cu", "1a", 0, 0, 0], ["Zn", "1g", 0, 0.5, 0.5], ["C", "2i", 0.1054, 0.8215, 0.4388], ["C", "2i", 0.1515, 0.986, 0.3973], ["C", "2i", 0.2054, 0.3695, 0.0368], ["C", "2i", 0.2575, 0.8635, 0.5987], ["C", "2i", 0.3434, 0.1263, 0.5329], ["C", "2i", 0.3866, 0.3172, 0.112], ["C", "2i", 0.4074, 0.0522, 0.6596], ["O", "2i", 0.0403, 0.3326, 0.6401], ["O", "2i", 0.0504, 0.0098, 0.2772], ["O", "2i", 0.2018, 0.4443, 0.392], ["O", "2i", 0.2505, 0.7497, 0.6682], ["O", "2i", 0.43, 0.2842, 0.5379], ["O", "2i", 0.4454, 0.8664, 0.2065]], "relaxed_in": "r²SCAN+rVV10", "starting_structure": "a measured one from the Crystallography Open Database"}, "ground_state": {"method": "r²SCAN+rVV10", "program": "dft", "energy_above_hull_meV_per_atom": 200, "magnetic_order": "ferromagnetic", "kind_of_order_is_decided_in_this_method": false}, "notes_on_the_results": {"notes": ["By Löwdin's projections, Cu's d orbitals hold 9.35 electrons, and dxy + dx²−y² − (dxz + dyz)/2 − dz² is −0.53, with z along the axis of Vzz. These counts move charge from anions to cations, so they compare only between sites with like neighbours, and to about 0.03 electron. A positive imbalance makes Vzz more positive, but uneven p orbitals, which aren't counted, often outweigh it.", "The remaining notes are on the crystal's structure and ground state.", "The magnetic order is undecided, since the lowest states are too close to rank with confidence. The spins lie 7.0 Å or more apart and hardly couple, so they would be paramagnetic at all but the lowest temperatures."]}, "run_times": {"this_property": ["r²SCAN+rVV10 single point with electric field gradients (52 atoms, 96 k-points, spin-polarised): 2.1 min on 16 vCPUs (AMD EPYC).", "r²SCAN+rVV10 single point (52 atoms, 96 k-points, spin-polarised): 2.0 min on 16 vCPUs (AMD EPYC).", "Together these used 66 vCPU-minutes."]}}